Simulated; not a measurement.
{"formula": "La5Ru2Ir", "space_group": "I4/mcm", "property": "Mössbauer parameters", "of": {"nucleus": "193Ir"}, "method": {"name": "r²SCAN", "program": "dft", "known_error": "These runs use's own PAW data, which differ from the ground state's."}, "notes": ["Spin–orbit coupling is left out, which can move the gradients at and beside Ir. In our tests it moved some heavy elements' by next to nothing, and Bi's in Bi₂Se₃ by over half."], "values": {"sites": {"Ir": {"isomer_shift_mm_per_s": 1.82, "quadrupole_splitting_mm_per_s": -1.76, "Vzz_1e21_V_per_m2": -11.4, "asymmetry": 0, "Vzz_axis": "along c (towards a neighbouring La)"}}}, "structure": {"cell": {"a": 7.7, "c": 14.015}, "sites": [["La", "4c", 0, 0, 0], ["La", "16l", 0.1746, 0.6746, 0.1391], ["Ru", "8h", 0.367, 0.867, 0], ["Ir", "4a", 0, 0, 0.25]], "relaxed_in": "r²SCAN", "starting_structure": "a calculated one from the Alexandria database"}, "ground_state": {"method": "r²SCAN", "program": "dft", "energy_above_hull_meV_per_atom": 67, "magnetic_order": "none"}, "notes_on_the_results": {"notes": ["The parameters are for atoms at rest. Velocities are for the γ ray of 73 keV. The splitting has the sign of eQVzz, for the ground level's tabulated quadrupole moment Q of +751 mb (Stone, IAEA, INDC(NDS)-0833, 2021).", "By Löwdin's projections in the DFT code, Ir's d orbitals hold 8.17 electrons, and dxy + dx²−y² − (dxz + dyz)/2 − dz² is −0.03, with z along the axis of Vzz. These counts move charge from anions to cations, so they compare only between sites with like neighbours, and to about 0.03 electron. A positive imbalance makes Vzz more positive, but uneven p orbitals, which aren't counted, often outweigh it.", "The isomer shift is against Ir metal, from the density at the nucleus by a straight line that is fitted to the measured shifts of 7 sites. So few sites make the known error itself unsure, and five of them are complex ions, which we calculated in salts of our own choice."]}, "run_times": {"this_property": ["r²SCAN single point with electric field gradients (16 atoms, 432 k-points): 84 s on 4 vCPUs (Intel Xeon).", "r²SCAN single point with electric field gradients on a coarser k-mesh as a check (16 atoms, 245 k-points): 1.8 min on 4 vCPUs (Intel Xeon).", "r²SCAN single point (16 atoms, 245 k-points): 29 s on 16 vCPUs (Intel Xeon).", "Together these used 20 vCPU-minutes."]}}